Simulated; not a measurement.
{"formula": "Ba5Al5Si", "space_group": "P-6m2", "property": "Bader charges", "method": {"name": "r²SCAN, with Bader's analysis of the density", "program": "our DFT code", "known_error": "In our tests on over 100 crystals, our DFT code's and VASP's mean charges of an element differed by 0.01 e in the median, and by about 0.3 e at most, in perchlorates, where our DFT code's match a calculation with all the electrons."}, "notes": ["Sites are numbered by element in the order of the structure's list, and are given only where an element's atoms differ by 0.05 e or more.", "A Bader charge is not an oxidation state: in a salt it's usually smaller, and in an alloy it also counts how the atoms share the space.", "Our own script averages the atoms' charges, and gives any maximum of the density on a bond between two like atoms of a non-metal or metalloid to those atoms.", "Electrons between the atoms, as in an electride, count as an atom's unless the density has a maximum there."], "structure": {"cell": {"a": 5.987, "c": 11.119}, "sites": [["Ba", "1a", 0, 0, 0], ["Ba", "2h", "1/3", "2/3", 0.3205], ["Ba", "2i", "2/3", "1/3", 0.1975], ["Al", "2g", 0, 0, 0.3231], ["Al", "3k", 0.8226, 0.1774, 0.5], ["Si", "1c", "1/3", "2/3", 0]], "relaxed_in": "r²SCAN", "starting_structure": "a calculated one from the Open Quantum Materials Database"}, "values": {"mean_charges_e": {"Ba": 1.07, "Al": -0.65, "Si": -2.13}, "charges_of_unlike_sites_e": {"Ba1": 1.1, "Ba2": 1.03, "Ba3": 1.1, "Al1": -0.89, "Al2": -0.48}, "mean_basin_volumes_Å3": {"Ba": 30.7, "Al": 27.6, "Si": 53.7}}, "ground_state": {"method": "r²SCAN", "program": "our DFT code", "energy_above_hull_meV_per_atom": 14, "magnetic_order": "none"}, "run_times": {"this_property": ["Our DFT code, r²SCAN single point with Bader charges (11 atoms, 405 k-points): 36 s on 4 vCPUs (AMD EPYC)."]}}